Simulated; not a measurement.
{"formula": "Li6RuH8", "space_group": "Fm-3m", "property": "relaxed structure and formation energy", "method": {"name": "r²SCAN", "program": "dft", "known_error": "On compounds other than oxides and halides in our tests, it missed measured formation enthalpies by 0.06 eV per atom and volumes by 1.6% on average. Its competing phases and elements may have used any of our builds. Put on one zero, their energies agreed within 0.13 meV per atom in nine of ten, but about one magnetic run in fifty ended in another state."}, "notes": ["A learned potential took the relaxation's first steps, and DFT finished it. No distortion of lower symmetry was looked for, except any that an order of spins or orbitals brings, so the crystal may be unstable against one.", "The hull is built from a list of measured and predicted phases of these elements, in the same method. Most of those were relaxed by a learned potential and then loosely by DFT, which in a few left the potential's cell as it was.", "In our tests the cohesive energies of 22 transition metals missed by 0.4 eV per atom on average, and a compound carries its elements' errors in proportion.", "The formation energy leaves out zero-point energy, which matters with so much hydrogen.", "A label such as H1 counts that element's sites, in the structure's order.", "The formation energy is relative to bcc Li, hcp Ru and H₂ molecules.", "Our list of phases has no other structure of this formula, so none was compared.", "The gap in r²SCAN is typically 20 to 30% too narrow, by our tests."], "values": {"formation_energy_eV_per_atom": -0.472, "energy_above_hull_meV_per_atom": 13, "cohesive_energy_eV_per_atom": 2.77, "band_gap_eV": 1.61, "gap_is_direct": true, "least_direct_gap_eV": 1.61, "density_g_per_cm3": 1.99, "volume_Å3_per_atom": 8.38, "magnetic_order": "none", "dimensions_of_bonding": 3, "is_polar": false, "nearest_neighbours_Å": {"Ru–H": 1.73, "Li–H": 1.99}, "neighbours": {"Li": "6 H (2 at 1.99 and 4 at 2.01 Å) [LiH₆ octahedron, angles 75 to 105°]", "Ru": "6 H at 1.73 Å [RuH₆ octahedron]", "H1": "6 Li at 1.99 Å", "H2": "1 Ru at 1.73 Å and 4 Li at 2.01 Å"}, "shortest_distances_of_other_pairs_Å": {"Li–Li": 2.81, "Li–Ru": 2.81}, "lowest_mixture_of_other_formulas": [{"formula": "Li4RuH6", "space_group": "R-3c", "share_of_atoms": 0.733, "formation_energy_eV_per_atom": -0.491, "structure_is_from": "the Materials Project"}, {"formula": "LiH", "space_group": "Fm-3m", "share_of_atoms": 0.267, "formation_energy_eV_per_atom": -0.468, "structure_is_from": "the Materials Project"}], "energy_above_that_mixture_meV_per_atom": 13}, "structure": {"cell": {"a": 7.953}, "sites": [["Li", "24d", 0, 0.25, 0.25], ["Ru", "4a", 0, 0, 0], ["H", "8c", 0.25, 0.25, 0.25], ["H", "24e", 0.2173, 0, 0]], "relaxed_in": "r²SCAN", "before_relaxation": {"source": "a calculated one, made by putting other elements into a structure from the Materials Project or the Crystallography Open Database and relaxing it with the learned potential PET-OMat", "space_group": "Fm-3m", "cell": {"a": 7.996}, "sites": [["Li", "24d", 0, 0.25, 0.25], ["Ru", "4a", 0, 0, 0], ["H", "8c", 0.25, 0.25, 0.25], ["H", "24e", 0.2166, 0, 0]]}}, "notes_on_the_results": {"notes": ["Through its 6 H, Li shares edges with 8 Li and 2 Ru, and corners with 6 Li (Li–H–Li 165 to 180°). Through its 6 H, Ru shares edges with 12 Li.", "No moments survive from a start with parallel spins.", "The band gap is direct, at X."]}, "run_times": {"relaxation_and_ground_state": ["The learned potential PET-MAD, first guess at the structure, which DFT may not use (15 atoms): 11 s on 4 vCPUs (AMD EPYC).", "r²SCAN single point, 2 runs (15 atoms): 6 s (7×7×7 k-mesh) and 8 s (4×4×4 k-mesh, spin-polarised) on 4 vCPUs (Intel Xeon).", "r²SCAN relaxation (15 atoms, 4×4×4 k-mesh, 5 steps): 8 s on 4 vCPUs (Intel Xeon).", "r²SCAN single point with band energies, 2 runs (15 atoms, 4×4×4 k-mesh): 5 s (bands at 4 k-points) and 6 s (bands at 33 k-points) on 4 vCPUs (Intel Xeon).", "Together these used 2.9 vCPU-minutes."]}}